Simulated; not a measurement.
{"formula": "AgScP2Se6", "space_group": "P-31c", "property": "point defect", "of": {"defect": "N on Se's site"}, "method": {"name": "r²SCAN+rVV10 supercell at one k-point, searched from several starting structures in PBEsol, corrected for its size, and set against HSE06's band edges", "program": "VASP 6.6.1, with our DFT code for the band edges and the permittivity, and pydefect 0.10.1 for the correction", "known_error": "Twenty-four acceptors' levels were 0.26 eV from measured ones on average, and mostly too deep; formation energies were 0.5 eV off for Schottky and Frenkel pairs, nearly all in halides, and a like calculation of neutral oxygen vacancies was 0.8 eV off."}, "notes": ["Charges from +3 to −1 were calculated, in a supercell of 60 atoms whose images lie 11.2 Å apart. There, at one mean-value k-point, away from Γ, VASP relaxed 16 defect structures with PBEsol, and then, with r²SCAN+rVV10, the best at each charge that the defect held. A relaxation stops, often at its first step in the second functional, once it is predicted to gain under 4 meV more in the first or 8 meV in the second, and that gain is counted. One that runs out of steps may have up to 50 meV left. The size correction (after Kumagai and Oba) uses a static permittivity of 6.2 to 14.7 by axis.", "N₂ is taken as no richer than at 1000 K and 1 bar, and all else is at 0 K.", "The remaining notes are on the crystal's structure and ground state.", "r²SCAN+rVV10 puts Cu's and Ag's filled d levels too high, so such a compound's gap is typically 0.6 to 1.1 eV too narrow, and can close."], "caution": "Some of these results are doubtful; see the notes after them.", "values": {"host_band_gap_eV": 2.39, "stable_charges": [0, -1], "transition_levels": [{"charges": "0/-1", "above_valence_band_eV": 0.14, "below_conduction_band_eV": 2.25, "kind": "probably a shallow acceptor"}], "formation_energy_with_fermi_level_at_valence_band_top_eV": {"0": 2.38, "-1": 2.52}, "formation_energy_with_fermi_level_in_mid_gap_eV": 1.32, "growth_for_these_energies": {"favours_the_defect": "most", "chemical_potentials_from_elements_at_0_K_eV": {"N": -1.03, "Se": -0.27}, "in_equilibrium_with": ["N₂ gas at 1000 K and 1 bar", "solid Ag₃P₁₁ from the Materials Project", "solid Sc₂Se₃ from the Materials Project", "solid AgScSe₂ from the Materials Project"]}, "unpaired_electrons": {"0": 1, "-1": 0}}, "structure": {"cell": {"a": 6.465, "c": 13.42}, "sites": [["Ag", "2c", "1/3", "2/3", 0.25], ["Sc", "2a", 0, 0, 0.25], ["P", "4f", "1/3", "2/3", 0.6668], ["Se", "12i", 0.0212, 0.3308, 0.6194]], "relaxed_in": "r²SCAN+rVV10", "starting_structure": "a calculated one from the Materials Project"}, "ground_state": {"method": "r²SCAN+rVV10", "program": "our DFT code", "energy_above_hull_meV_per_atom": 0, "magnetic_order": "none"}, "notes_on_the_results": {"notes": ["Aligned by the mean electrostatic potential, HSE06's valence-band top lies 0.34 eV below r²SCAN+rVV10's, and its conduction-band bottom 0.31 eV above r²SCAN+rVV10's, whose gap is 1.73 eV with the supercell's settings. Unless it is said below, a deep level stays put while those edges move, so its depth changes by that edge's shift.", "At a charge of 0 the hole has a wide orbital made of the band's own states, so that hole's energy is counted from the valence-band top, and moves with it from r²SCAN to HSE06.", "At a charge of −1, it has 1 P at 1.57 Å, where Se had 1 P at 2.19 Å, and lies 0.7 Å off the site. At a charge of 0, with one unpaired electron and 48% of the atoms' spin on one Ag and two Se, it has 1 P at 1.57 Å, where Se had 1 P at 2.19 Å, and lies 0.7 Å off the site.", "With the Fermi level at the valence-band top, the formation energy is 3.52 eV at a charge of +1. By these runs that charge is never stable, and in a larger cell the defect may not keep it.", "The level (0/−1) is probably shallow, since nearly all of its depth is the correction for the cell's size. Only the nearest neighbours are listed, so longer bonds may be left out."]}, "run_times": {"this_property": ["Our DFT code, r²SCAN single point, 2 runs (20 atoms): 22 s (32 k-points) and 36 s (108 k-points) on 4 vCPUs (AMD EPYC).", "Our DFT code, r²SCAN single point with band energies, 3 runs (20 atoms, 32 k-points): from 12 s (bands at 40 k-points) to 18 s (bands at 45 k-points) on 16 vCPUs (AMD EPYC), summing to 43 s.", "Our DFT code, r²SCAN single point with band energies (20 atoms, 48 k-points, bands at 4 k-points): 37 s on 4 vCPUs (AMD EPYC).", "Our DFT code, HSE06 single point with band energies (20 atoms, 32 k-points, bands at 3 k-points): 3.2 min on 16 vCPUs (AMD EPYC).", "Our DFT code, r²SCAN DFPT Γ-point phonons, permittivity and Born charges with their ground state (20 atoms, 48 k-points, further k-points of its own for the field's response): 2.1 min on 16 vCPUs (AMD EPYC).", "pydefect, finite-size charge corrections, 16 runs: 2 s each on 4 vCPUs, summing to 32 s.", "Its runs, timed or not, include those on the perfect crystal, and any on an element, but not those behind its hull of competing phases."]}}